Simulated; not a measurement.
{"formula": "DyNbO4", "space_group": "I4_1/a", "property": "band gap", "method": {"name": "HSE06, without phonons or spin–orbit coupling", "program": "our DFT code"}, "notes": ["HSE06's band edges were sought on its k-mesh, at points where the ground state's bands lie at or near their edges, and where its own levels pointed to a narrower gap. So a place that symmetry doesn't fix is usually taken from those bands, and is only rough.", "Real 4f levels can lie within the gap, and absorb light below it.", "Coordinates of k are in the reciprocal axes of the conventional cell.", "The remaining notes are on the crystal's structure and ground state.", "Dy is calculated as trivalent, with its 4f electrons held in the core, so their moment and levels are left out. Its PAW file is pslibrary's, regenerated with an added f projector that was set by agreement with VASP."], "structure": {"origin_choice": 2, "cell": {"a": 5.191, "c": 10.965}, "sites": [["Dy", "4a", 0, 0.25, 0.125], ["Nb", "4b", 0, 0.25, 0.625], ["O", "16f", 0.1778, 0.0003, 0.2852]], "relaxed_in": "r²SCAN", "starting_structure": "a calculated one from the Materials Project"}, "values": {"band_gap_eV": 5.46, "gap_type": "indirect", "valence_top_at": "zone-boundary point k = (0, 0, 1)", "conduction_bottom_at": "near k = (0.55, 0.43, 0.17)", "least_direct_gap_eV": 5.63, "least_direct_gap_at": "near k = (0, 0, 0.8)"}, "measured": ["Measured on DyNbO4 (monoclinic fergusonite, C2/c): band gap 4.93 eV (powder, UV-vis diffuse reflectance).", "Measured on DyNbO4 (monoclinic fergusonite, C2/c): band gap 4.9 eV (powder, 300 K, diffuse reflectance).", "Measured on DyNbO4 (C2/c): optical gap 4.93 eV (from a fit with excitons, not a Tauc plot, at room temperature, by diffuse reflectance, on a powder)."], "ground_state": {"method": "r²SCAN", "program": "our DFT code", "energy_above_hull_meV_per_atom": 0, "band_gap_eV": 4.37, "magnetic_order_without_4f_moments": "none"}, "notes_on_the_results": {"on_the_method": {"known_error": "In our tests on 35 oxides of early transition metals to which it gave over 4 eV, HSE06's gap was always wider than the measured one, mostly an edge of absorption, by 1.0 eV on average."}}, "run_times": {"this_property": ["Our DFT code, HSE06 single point with band energies (12 atoms, 32 k-points, bands at 5 k-points): 40 s on 16 vCPUs (AMD EPYC)."]}}